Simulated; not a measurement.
{"formula": "Ca3Mn(SO4)2(OH)6·3H2O", "space_group": "P6_3/mmc", "property": "altermagnetism and spin splitting", "method": {"name": "r²SCAN+U (U = 1.7 eV on Mn)", "program": "dft", "known_error": "Its classing of a given order agreed with a second analysis for all 137 antiferromagnets in our tests, and r²SCAN overstated the largest splitting by 40% in the one metal that we set against photoemission (Yang et al., arXiv:2405.12575)."}, "notes": ["These values belong to the calculated collinear order, which may well not be the real one, and another order would have others.", "The remaining notes are on the crystal's structure and ground state.", "The crystal's relaxation began in space group P-62c with 70 atoms in the primitive cell, and ended within 0.03 Å of the higher symmetry of space group P6_3/mmc.", "In our tests on oxides, the gap in r²SCAN with a U missed measured ones by 0.5 eV on average, and was about as often too wide as too narrow.", "r²SCAN+U can choose the wrong magnetic order, or give one to a crystal that really has none."], "caution": "Some of these results are doubtful; see the notes after them.", "values": {"is_altermagnet": true, "largest_spin_moment_within_a_sphere_μB": 2.68, "wave_type": "g", "mean_splitting_in_the_top_1_eV_of_filled_states_eV": 0.002, "mean_splitting_in_the_bottom_1_eV_of_empty_states_eV": 0.0, "largest_splitting_in_those_filled_states_eV": 0.015, "is_clearly_below_other_sorts_of_order": false, "best_other_order_less_best_altermagnet_meV_per_magnetic_atom": 0.0}, "structure": {"cell": {"a": 8.484, "c": 10.794}, "sites": [["Ca", "6h", 0.1514, 0.3028, 0.25], ["Mn", "2a", 0, 0, 0], ["H", "12k", 0.156, 0.312, 0.5584], ["H", "12k", 0.4495, 0.899, 0.6808], ["S", "4f", "1/3", "2/3", 0.025], ["O", "4f", "1/3", "2/3", 0.6125], ["O", "6h", 0.5076, 0.0152, 0.25], ["O", "12k", 0.1017, 0.2034, 0.6105], ["O", "12k", 0.2381, 0.4762, 0.0683]], "relaxed_in": "r²SCAN+U (U = 1.7 eV on Mn)", "starting_structure": "a measured one from the Crystallography Open Database"}, "ground_state": {"method": "r²SCAN+U", "program": "dft", "energy_above_hull_meV_per_atom": 0, "magnetic_order": "antiferromagnetic", "kind_of_order_is_decided_in_this_method": false}, "notes_on_the_results": {"notes": ["In the calculated order, spins are opposed in all of the Mn–Mn pairs at 5.40 Å. The real crystal's pattern can be another.", "It is an altermagnet, of g-wave type. No translation or inversion takes one spin's atoms to the other's, but a sixfold screw rotation does. So the two spins' bands are split, with a sign that changes across four surfaces through Γ. Of the orders that were searched, the best that isn't an altermagnet lies within 0.5 meV per Mn of it, which is too close to rank. That compares the best order of each sort on the structure and k-points of the search's rougher runs, and so leaves out what each gains by relaxing. The two oppose about the same shares of the near pairs of spins, so a list of orders by those shares may show them as one. An order that alternates from cell to cell is no altermagnet. For each of the 3 distinct ways to double the cell, the one that is most like this order was also run, with no atom moved from this order's own relaxed structure. The lowest of those, which alternates across the (100) planes, lies within 0.5 meV per Mn of it, which is too close to rank. The energy that is given for the best other order counts the lowest of the doubled cells too.", "The splittings leave out spin–orbit coupling, and are between each band and the same band of the other spin at its k-point. A mean splitting is over a mesh of 251 k-points that is skewed to keep off the planes where symmetry allows no splitting. The largest splitting found in the top 1 eV of the filled states is 0.015 eV, between −0.45 and −0.43 eV from the valence top, at a point near k = (0.3, 0, 0.25). Bands are paired in order of energy, which understates a splitting where they cross. Here k is in the reciprocal axes of the conventional cell.", "The remaining notes are on the crystal's structure and ground state.", "The magnetic order is undecided, since the lowest states are too close to rank with confidence.", "The gap depends on the order: in r²SCAN+U and on the same k-points, another state, with a net moment of 3.0 μB per formula unit, has a gap that is 0.18 eV narrower."]}, "run_times": {"this_property": ["r²SCAN+U single point with band energies (70 atoms, 100 k-points, bands at 125 k-points, spin-polarised): 1.7 min on 16 vCPUs (AMD EPYC).", "r²SCAN+U single point, 4 runs (spin-polarised): from 21 s (70 atoms, 4×4×4 k-mesh) to 1.7 min (140 atoms, 32 k-points) on 16 vCPUs (AMD EPYC), summing to 4.1 min.", "Together these used 94 vCPU-minutes."]}}